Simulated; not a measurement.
{"formula": "C12H14Cl2I4N2Pb", "space_group": "P2_1/c", "property": "band gap", "method": {"name": "HSE06, without phonons or spin–orbit coupling, but for the values that name the coupling", "program": "dft", "known_error": "In our tests on ten halides of Tl or Pb, HSE06 without spin–orbit coupling missed the measured gap by 0.3 eV on average, either way."}, "notes": ["The change that spin–orbit coupling makes to the gap is from HSE06 made self-consistent with it.", "HSE06's band edges weren't searched for again with the coupling, so its gap with that may really be narrower.", "In our tests on five halides of Tl or Pb, HSE06's gap with the coupling was 0.4 to 1.0 eV narrower than the measured one.", "Coordinates of k are in the reciprocal axes of the conventional cell."], "caution": "The crystal's structure or ground state is in some doubt; see the notes after the results.", "structure": {"cell": {"a": 15.25, "b": 8.019, "c": 9.043, "beta": 99.7}, "sites": [["N", "4e", 0.1854, -0.0057, 0.4649], ["H", "4e", 0.1355, 0.0622, 0.5013], ["H", "4e", 0.1729, 0.6309, 0.9834], ["H", "4e", 0.1816, 0.0087, 0.3504], ["H", "4e", 0.2404, 0.5438, 0.2577], ["H", "4e", 0.3213, 0.1267, 0.3507], ["H", "4e", 0.3918, 0.0089, 0.8968], ["H", "4e", 0.4732, 0.1824, 0.4913], ["Pb", "2a", 0, 0, 0], ["C", "4e", 0.2735, 0.0378, 0.5469], ["C", "4e", 0.2913, 0.0059, 0.6996], ["C", "4e", 0.3369, 0.1027, 0.4702], ["C", "4e", 0.3761, 0.0358, 0.7779], ["C", "4e", 0.4218, 0.1335, 0.5484], ["C", "4e", 0.4406, 0.0973, 0.7006], ["I", "4e", 0.0401, 0.1692, 0.6961], ["I", "4e", 0.208, 0.5731, 0.5798], ["Cl", "4e", 0.4512, 0.6236, 0.7052]], "relaxed_in": "r²SCAN+rVV10", "starting_structure": "a measured one from the Crystallography Open Database"}, "values": {"band_gap_eV": 2.85, "gap_type": "direct", "valence_top_at": "Γ", "conduction_bottom_at": "Γ", "least_direct_gap_eV": 2.85, "band_gap_with_spin_orbit_eV": 2.1, "least_direct_gap_with_spin_orbit_eV": 2.1}, "ground_state": {"method": "r²SCAN+rVV10", "program": "dft", "energy_above_hull_meV_per_atom": 164, "band_gap_eV": 2.54, "band_gap_with_spin_orbit_eV": 1.82, "magnetic_order": "none"}, "notes_on_the_results": {"notes": ["The conduction bands are as low at the zone-boundary point k = (0.5, 0, 0), to within 0.01 eV.", "The remaining notes are on the crystal's structure and ground state.", "The ground state's band edges weren't searched for again with spin–orbit coupling, so its gap with that may be too wide."]}, "run_times": {"this_property": ["HSE06 single point with band energies, 2 runs (70 atoms): 33 s (4 k-points, bands at 1 k-point) and 40 s (9 k-points, bands at 7 k-points) on 32 vCPUs (AMD EPYC).", "HSE06+SOC single point with band energies (70 atoms, 4 k-points, bands at 1 k-point): 2.2 min on 32 vCPUs (AMD EPYC).", "Together these used 1.8 vCPU-hours."]}}